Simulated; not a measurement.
{"formula": "Tb3CuGeSe7", "space_group": "P6_3", "property": "refractive index and optical absorption", "method": {"name": "r²SCAN by independent particles, moved to HSE06's gap, without excitons, local fields, phonons or spin–orbit coupling", "program": "our DFT code", "known_error": "We have no test with 4f electrons held in the core, and in our tests on 54 other crystals with direct gaps over 1.2 eV, it missed the refractive index measured below the gap by 3% on average."}, "notes": ["The 4f electrons of Tb are held in the core, so every transition from or to them is missing, and the real crystal can absorb light below these onsets.", "The onsets share the error of HSE06's gap. In our tests on 80 compounds of Cu or Ag, HSE06 missed the measured gap by 0.35 eV on average, and was usually too narrow.", "Coordinates of k are in the reciprocal axes of the conventional cell.", "The remaining notes are on the crystal's structure and ground state.", "Tb is calculated as trivalent, with its 4f electrons held in the core, so their moment and levels are left out. Its PAW file is pslibrary's, regenerated with an added f projector that was set by agreement with VASP.", "r²SCAN puts Cu's and Ag's filled d levels too high, so such a compound's gap is typically 0.6 to 1.1 eV too narrow, and can close."], "caution": "Some of these results are doubtful; see the notes after them.", "values": {"refractive_index_at_long_wavelengths": 2.82, "electronic_permittivity": 7.98, "refractive_index_at_589_nm": 3.12, "refractive_index_at_589_nm_by_polarisation": {"across c": 3.15, "along c": 3.06}, "birefringence_at_long_wavelengths": 0.044, "birefringence_at_589_nm": 0.095, "abbe_number": null, "onset_of_direct_absorption_at_1_per_μm_eV": 2.38, "onset_above_band_gap_eV": 0.31, "onset_of_direct_absorption_at_10_per_μm_eV": 2.99, "direct_absorption_at_589_nm_per_μm": 0.0067, "efficiency_of_an_ideal_solar_cell_0.5_μm_thick_by_direct_absorption_percent": 12.9}, "structure": {"cell": {"a": 10.293, "c": 6.146}, "sites": [["Tb", "6c", 0.1385, 0.3569, 0], ["Cu", "2a", 0, 0, 0.4357], ["Ge", "2b", "1/3", "2/3", 0.5837], ["Se", "2b", "1/3", "2/3", 0.2032], ["Se", "6c", 0.0942, 0.5737, 0.7458], ["Se", "6c", 0.1042, 0.2609, 0.4549]], "relaxed_in": "r²SCAN", "starting_structure": "a calculated one from the Materials Project"}, "ground_state": {"method": "r²SCAN", "program": "our DFT code", "energy_above_hull_meV_per_atom": 0, "magnetic_order_without_4f_moments": "none"}, "notes_on_the_results": {"notes": ["Every transition is moved up by 0.58 eV, which makes the least direct gap 2.08 eV, as in HSE06. That is also its band gap, to within 0.02 eV.", "The transition across r²SCAN's least direct gap, at a point near k = (0, 0, 0.34), is forbidden or nearly so: its Kane energy 2|p|²/m is under 0.01 eV. The first transition at that point whose mean Kane energy is 1 eV or more lies 1.24 eV higher.", "Direct absorption that is under 1 per μm, but can still matter in a thick piece, begins at the least direct gap of 2.08 eV.", "Some polarisation reaches 1 per μm at 2.34 eV, and at 2.66 eV all of them do, a spread of 0.32 eV. By axis, it is first reached at 2.34 eV across c and 2.66 eV along c.", "Up to 9 eV, the mean ε₂, smoothed by 0.1 eV, has a peak of 11 at 5.7 eV.", "Light of 589 nm lies above the direct gap, so the index there is the real part of a complex one, which we haven't tested and which can change fast with the wavelength. The mean index rises by 0.3451 from 656 to 486 nm, for an Abbe number of 6.1, which doesn't count, since the crystal absorbs at or near those wavelengths.", "Sunlight (AM1.5G) offers 13.1 mA/cm² above the band gap of 2.07 eV, of which a film 500 nm thick on a mirror, with no reflection at its front, absorbs 8.0. With only the radiative loss of a perfect absorber with that gap, a film's efficiency would be 12.9%."]}, "run_times": {"this_property": ["Our DFT code, HSE06 single point with band energies (24 atoms, 45 k-points, bands at 6 k-points): 13 min on 32 vCPUs (Intel Xeon).", "Our DFT code, r²SCAN single point with independent-particle optics (24 atoms, 45 k-points, 312 bands, k·p interpolation between the k-points): 4.4 min on 4 vCPUs (AMD EPYC).", "Our DFT code, r²SCAN single point with independent-particle optics (24 atoms, 45 k-points, 1 k-point for the optics, 65 empty bands): 1.8 min on 4 vCPUs (AMD EPYC).", "Together these used 7.1 vCPU-hours."]}}